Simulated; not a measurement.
{"material": "amorphous Nb₀.₉Nd₀.₁O₂.₄ on 4H-SiC", "family": "amorphous insulators on GaN and silicon carbide", "design": {"channel": "4H-SiC", "host": "Nb", "guest": "Nd", "share": 0.1, "nitrogen": 0}, "what": "one periodic stack of amorphous Nb₀.₉Nd₀.₁O₂.₄ and 4H-SiC(0001), with two interfaces", "formula": "Nb25Nd3C120H24O79Si120", "method": "Quenched from the melt with the learned potential PET-MAD, and partly relaxed in r²SCAN (our DFT code) with the channel's inner planes held. The barriers use this stack's line-up, HSE06 edges for the channel, and dielectric-dependent PBE0 edges for the vibrating glass. The channel is two mirrored halves, whose backs are capped with hydrogen and face each other across a gap.", "check_against_measurements": {"summary": "Barriers for holes were compared with 18 photoemission values from three groups, mostly of simple oxides on GaN. A change of insulator within one group's values was 0.63 eV off, against 1.03 eV for predicting no change, but among the metal oxides alone it was hardly better than predicting no change. Barriers for electrons failed the same check (1.6 eV off, no better than no change), and oxynitrides, the interface's own dipole and the other properties are unchecked.", "properties": {"barrier for holes": {"bar": "missed, with an error in a change of 0.63 eV, where 0.5 was allowed and predicting no change gives 1.03", "least_change_taken_as_resolved": "0.65 eV"}}, "failed": {"barrier for electrons": "an error in a change of 1.63 eV, against a bar of 0.50 and 1.60 for predicting no change"}}, "known_limit": "Against 12 measured cases on GaN and SiC, ten of this method's conduction edges were within about 0.8 eV, as often high as low. MgO's was about 3 eV too low, and that of an oxide of Al and Ti 1.5 eV too high. So a change in the barrier for electrons between insulators was no better than predicting none. Where our DFT code holds a lanthanide's 4f shell in the core, it uses pslibrary's PAW files with an added f projector. That projector was set by agreement with VASP, so a repeat in VASP isn't wholly independent.", "caveats": ["The learned potential treated Nd as La. DFT has Nd with its 4f shell in the core, so the edges leave out any 4f levels.", "By our own rule, a cell is partly crystallised if its cations' strongest Bragg peak is over half a perfect crystal's. Glassy ones have 0.15 to 0.4 of it, and some lie between.", "The hybrid's gaps of these glasses can miss those of real films by about 2 eV either way. Silica's is 9.9 eV against a measured 8.9 (Afanas'ev and Stesmans, 2000), and MgO's barriers on GaN are 2.3 eV for holes and 0.1 for electrons, against a measured 1.2 and 2.8 (Supardan and colleagues, 2019)."], "quench_ps": 13.8, "partly_crystallised": false, "strongest_bragg_peak_of_the_cations": 0.253, "barriers_ev": {"electrons": 0.124, "holes": 2.124}, "r2scan_gap_at_one_k_point_ev": 2.061, "largest_force_left_ev_angstrom": 0.198, "structure_from_learned_potential": {"lattice_angstrom": [[9.228, 5.328, 0.0], [-9.228, 5.328, 0.0], [0.0, 0.0, 49.36]], "sites_fractional": [["Si", 0.0018, 0.5048, 0.5566], ["Si", 0.1657, 0.838, 0.5568], ["Si", 0.0013, 0.9988, 0.5542], ["Si", 0.1631, 0.3304, 0.5534], ["Si", 0.3331, 0.6701, 0.5543], ["Si", 0.3328, 0.166, 0.5555], ["Si", 0.5002, 0.4996, 0.5555], ["Si", 0.6721, 0.8337, 0.5554], ["Si", 0.5006, 0.9994, 0.5542], ["Si", 0.6617, 0.3304, 0.5558], ["Si", 0.8368, 0.6661, 0.5571], ["Si", 0.832, 0.1661, 0.5552], ["C", 0.1672, 0.6709, 0.5429], ["C", 0.3338, 0.0007, 0.5425], ["C", 0.1675, 0.1663, 0.5421], ["C", 0.3327, 0.5006, 0.5425], ["C", 0.503, 0.8336, 0.5429], ["C", 0.4978, 0.3334, 0.5426], ["C", 0.6682, 0.665, 0.5436], ["C", 0.8352, 0.0015, 0.5421], ["C", 0.6665, 0.1667, 0.5424], ["C", 0.8317, 0.4976, 0.5436], ["C", 0.9989, 0.8322, 0.5422], ["C", 0.9982, 0.335, 0.5431], ["Si", 0.1664, 0.6677, 0.5045], ["Si", 0.333, 0.9999, 0.5043], ["Si", 0.1671, 0.1664, 0.5039], ["Si", 0.3334, 0.5001, 0.5041], ["Si", 0.5006, 0.8334, 0.5042], ["Si", 0.4996, 0.3334, 0.5043], ["Si", 0.6673, 0.6662, 0.5047], ["Si", 0.8336, 0.0001, 0.5041], ["Si", 0.6668, 0.1669, 0.5042], ["Si", 0.833, 0.4996, 0.5049], ["Si", 0.9995, 0.8326, 0.5044], ["Si", 0.9992, 0.3339, 0.5044], ["C", 0.1667, 0.5, 0.4915], ["C", 0.3333, 0.8333, 0.4915], ["C", 0.1667, 1.0, 0.4915], ["C", 0.3333, 0.3333, 0.4915], ["C", 0.5, 0.6667, 0.4915], ["C", 0.5, 0.1667, 0.4915], ["C", 0.6667, 0.5, 0.4915], ["C", 0.8333, 0.8333, 0.4915], ["C", 0.6667, 1.0, 0.4915], ["C", 0.8333, 0.3333, 0.4915], ["C", 0.0, 0.6667, 0.4915], ["C", 0.0, 0.1667, 0.4915], ["Si", 0.1667, 0.5, 0.4532], ["Si", 0.3333, 0.8333, 0.4532], ["Si", 0.1667, 1.0, 0.4532], ["Si", 0.3333, 0.3333, 0.4532], ["Si", 0.5, 0.6667, 0.4532], ["Si", 0.5, 0.1667, 0.4532], ["Si", 0.6667, 0.5, 0.4532], ["Si", 0.8333, 0.8333, 0.4532], ["Si", 0.6667, 1.0, 0.4532], ["Si", 0.8333, 0.3333, 0.4532], ["Si", 0.0, 0.6667, 0.4532], ["Si", 0.0, 0.1667, 0.4532], ["C", 0.1667, 0.6667, 0.4404], ["C", 0.3333, 0.0, 0.4404], ["C", 0.1667, 0.1667, 0.4404], ["C", 0.3333, 0.5, 0.4404], ["C", 0.5, 0.8333, 0.4404], ["C", 0.5, 0.3333, 0.4404], ["C", 0.6667, 0.6667, 0.4404], ["C", 0.8333, 0.0, 0.4404], ["C", 0.6667, 0.1667, 0.4404], ["C", 0.8333, 0.5, 0.4404], ["C", 0.0, 0.8333, 0.4404], ["C", 0.0, 0.3333, 0.4404], ["Si", 0.1667, 0.6667, 0.4021], ["Si", 0.3333, 0.0, 0.4021], ["Si", 0.1667, 0.1667, 0.4021], ["Si", 0.3333, 0.5, 0.4021], ["Si", 0.5, 0.8333, 0.4021], ["Si", 0.5, 0.3333, 0.4021], ["Si", 0.6667, 0.6667, 0.4021], ["Si", 0.8333, 0.0, 0.4021], ["Si", 0.6667, 0.1667, 0.4021], ["Si", 0.8333, 0.5, 0.4021], ["Si", 0.0, 0.8333, 0.4021], ["Si", 0.0, 0.3333, 0.4021], ["C", 1.0, 0.5, 0.3895], ["C", 0.1667, 0.8333, 0.3895], ["C", 0.0, 0.0, 0.3895], ["C", 0.1667, 0.3333, 0.3895], ["C", 0.3333, 0.6667, 0.3895], ["C", 0.3333, 0.1667, 0.3895], ["C", 0.5, 0.5, 0.3895], ["C", 0.6667, 0.8333, 0.3895], ["C", 0.5, 1.0, 0.3895], ["C", 0.6667, 0.3333, 0.3895], ["C", 0.8333, 0.6667, 0.3895], ["C", 0.8333, 0.1667, 0.3895], ["Si", 1.0, 0.5, 0.3511], ["Si", 0.1667, 0.8333, 0.3511], ["Si", 0.0, 0.0, 0.3511], ["Si", 0.1667, 0.3333, 0.3511], ["Si", 0.3333, 0.6667, 0.3511], ["Si", 0.3333, 0.1667, 0.3511], ["Si", 0.5, 0.5, 0.3511], ["Si", 0.6667, 0.8333, 0.3511], ["Si", 0.5, 1.0, 0.3511], ["Si", 0.6667, 0.3333, 0.3511], ["Si", 0.8333, 0.6667, 0.3511], ["Si", 0.8333, 0.1667, 0.3511], ["C", 0.1667, 0.6667, 0.3384], ["C", 0.3333, 0.0, 0.3384], ["C", 0.1667, 0.1667, 0.3384], ["C", 0.3333, 0.5, 0.3384], ["C", 0.5, 0.8333, 0.3384], ["C", 0.5, 0.3333, 0.3384], ["C", 0.6667, 0.6667, 0.3384], ["C", 0.8333, 0.0, 0.3384], ["C", 0.6667, 0.1667, 0.3384], ["C", 0.8333, 0.5, 0.3384], ["C", 0.0, 0.8333, 0.3384], ["C", 0.0, 0.3333, 0.3384], ["H", 0.1667, 0.6667, 0.3167], ["H", 0.3333, 0.0, 0.3167], ["H", 0.1667, 0.1667, 0.3167], ["H", 0.3333, 0.5, 0.3167], ["H", 0.5, 0.8333, 0.3167], ["H", 0.5, 0.3333, 0.3167], ["H", 0.6667, 0.6667, 0.3167], ["H", 0.8333, 0.0, 0.3167], ["H", 0.6667, 0.1667, 0.3167], ["H", 0.8333, 0.5, 0.3167], ["H", 0.0, 0.8333, 0.3167], ["H", 0.0, 0.3333, 0.3167], ["Si", 0.999, 0.5003, 0.0001], ["Si", 0.1665, 0.8331, 1.0], ["Si", 0.0006, 0.9998, 0.0003], ["Si", 0.1682, 0.3374, 0.9987], ["Si", 0.3351, 0.6694, 0.0006], ["Si", 0.3299, 0.1651, 0.9993], ["Si", 0.4981, 0.5023, 0.9991], ["Si", 0.6671, 0.8368, 0.0008], ["Si", 0.5009, 0.0017, 0.0003], ["Si", 0.6696, 0.3369, 0.999], ["Si", 0.8305, 0.6695, 0.0002], ["Si", 0.8323, 0.169, 0.0006], ["C", 0.1664, 0.6672, 0.0124], ["C", 0.333, 0.0005, 0.0124], ["C", 0.1661, 0.1684, 0.0122], ["C", 0.333, 0.5022, 0.013], ["C", 0.5008, 0.8359, 0.0133], ["C", 0.4992, 0.3332, 0.011], ["C", 0.6647, 0.6686, 0.013], ["C", 0.8352, 0.0026, 0.0128], ["C", 0.6658, 0.1691, 0.0129], ["C", 0.8334, 0.5032, 0.0125], ["C", 0.0005, 0.8335, 0.0128], ["C", 0.0001, 0.3345, 0.0125], ["Si", 0.1664, 0.6666, 0.0509], ["Si", 0.3333, 0.0003, 0.0509], ["Si", 0.1667, 0.1672, 0.0507], ["Si", 0.3333, 0.5003, 0.0508], ["Si", 0.5002, 0.8335, 0.0513], ["Si", 0.4998, 0.3331, 0.0502], ["Si", 0.666, 0.6668, 0.051], ["Si", 0.8339, 0.0005, 0.0511], ["Si", 0.6663, 0.1673, 0.051], ["Si", 0.8332, 0.5005, 0.0508], ["Si", 0.0002, 0.8332, 0.051], ["Si", 0.0003, 0.3336, 0.0508], ["C", 0.1667, 0.5, 0.0637], ["C", 0.3333, 0.8333, 0.0637], ["C", 0.1667, 1.0, 0.0637], ["C", 0.3333, 0.3333, 0.0637], ["C", 0.5, 0.6667, 0.0637], ["C", 0.5, 0.1667, 0.0637], ["C", 0.6667, 0.5, 0.0637], ["C", 0.8333, 0.8333, 0.0637], ["C", 0.6667, 1.0, 0.0637], ["C", 0.8333, 0.3333, 0.0637], ["C", 0.0, 0.6667, 0.0637], ["C", 0.0, 0.1667, 0.0637], ["Si", 0.1667, 0.5, 0.102], ["Si", 0.3333, 0.8333, 0.102], ["Si", 0.1667, 1.0, 0.102], ["Si", 0.3333, 0.3333, 0.102], ["Si", 0.5, 0.6667, 0.102], ["Si", 0.5, 0.1667, 0.102], ["Si", 0.6667, 0.5, 0.102], ["Si", 0.8333, 0.8333, 0.102], ["Si", 0.6667, 1.0, 0.102], ["Si", 0.8333, 0.3333, 0.102], ["Si", 0.0, 0.6667, 0.102], ["Si", 0.0, 0.1667, 0.102], ["C", 0.1667, 0.6667, 0.1148], ["C", 0.3333, 0.0, 0.1148], ["C", 0.1667, 0.1667, 0.1148], ["C", 0.3333, 0.5, 0.1148], ["C", 0.5, 0.8333, 0.1148], ["C", 0.5, 0.3333, 0.1148], ["C", 0.6667, 0.6667, 0.1148], ["C", 0.8333, 0.0, 0.1148], ["C", 0.6667, 0.1667, 0.1148], ["C", 0.8333, 0.5, 0.1148], ["C", 0.0, 0.8333, 0.1148], ["C", 0.0, 0.3333, 0.1148], ["Si", 0.1667, 0.6667, 0.153], ["Si", 0.3333, 0.0, 0.153], ["Si", 0.1667, 0.1667, 0.153], ["Si", 0.3333, 0.5, 0.153], ["Si", 0.5, 0.8333, 0.153], ["Si", 0.5, 0.3333, 0.153], ["Si", 0.6667, 0.6667, 0.153], ["Si", 0.8333, 0.0, 0.153], ["Si", 0.6667, 0.1667, 0.153], ["Si", 0.8333, 0.5, 0.153], ["Si", 0.0, 0.8333, 0.153], ["Si", 0.0, 0.3333, 0.153], ["C", 1.0, 0.5, 0.1657], ["C", 0.1667, 0.8333, 0.1657], ["C", 0.0, 0.0, 0.1657], ["C", 0.1667, 0.3333, 0.1657], ["C", 0.3333, 0.6667, 0.1657], ["C", 0.3333, 0.1667, 0.1657], ["C", 0.5, 0.5, 0.1657], ["C", 0.6667, 0.8333, 0.1657], ["C", 0.5, 1.0, 0.1657], ["C", 0.6667, 0.3333, 0.1657], ["C", 0.8333, 0.6667, 0.1657], ["C", 0.8333, 0.1667, 0.1657], ["Si", 1.0, 0.5, 0.204], ["Si", 0.1667, 0.8333, 0.204], ["Si", 0.0, 0.0, 0.204], ["Si", 0.1667, 0.3333, 0.204], ["Si", 0.3333, 0.6667, 0.204], ["Si", 0.3333, 0.1667, 0.204], ["Si", 0.5, 0.5, 0.204], ["Si", 0.6667, 0.8333, 0.204], ["Si", 0.5, 1.0, 0.204], ["Si", 0.6667, 0.3333, 0.204], ["Si", 0.8333, 0.6667, 0.204], ["Si", 0.8333, 0.1667, 0.204], ["C", 0.1667, 0.6667, 0.2168], ["C", 0.3333, 0.0, 0.2168], ["C", 0.1667, 0.1667, 0.2168], ["C", 0.3333, 0.5, 0.2168], ["C", 0.5, 0.8333, 0.2168], ["C", 0.5, 0.3333, 0.2168], ["C", 0.6667, 0.6667, 0.2168], ["C", 0.8333, 0.0, 0.2168], ["C", 0.6667, 0.1667, 0.2168], ["C", 0.8333, 0.5, 0.2168], ["C", 0.0, 0.8333, 0.2168], ["C", 0.0, 0.3333, 0.2168], ["H", 0.1667, 0.6667, 0.2385], ["H", 0.3333, 0.0, 0.2385], ["H", 0.1667, 0.1667, 0.2385], ["H", 0.3333, 0.5, 0.2385], ["H", 0.5, 0.8333, 0.2385], ["H", 0.5, 0.3333, 0.2385], ["H", 0.6667, 0.6667, 0.2385], ["H", 0.8333, 0.0, 0.2385], ["H", 0.6667, 0.1667, 0.2385], ["H", 0.8333, 0.5, 0.2385], ["H", 0.0, 0.8333, 0.2385], ["H", 0.0, 0.3333, 0.2385], ["O", 0.0015, 0.9819, 0.9668], ["O", 0.7493, 0.6134, 0.8742], ["Nb", 0.1497, 0.3652, 0.8388], ["O", 0.5526, 0.4812, 0.7183], ["O", 0.6581, 0.3589, 0.6759], ["O", 0.5051, 0.8816, 0.9223], ["O", 0.5027, 0.9929, 0.967], ["O", 0.1471, 0.1731, 0.837], ["Nd", 0.3395, 0.4981, 0.9355], ["O", 0.1795, 0.6778, 0.7002], ["O", 0.4837, 0.4949, 0.5894], ["O", 0.7748, 0.3912, 0.7648], ["O", 0.673, 0.103, 0.7375], ["O", 0.1641, 0.3321, 0.5872], ["O", 0.7078, 0.1019, 0.6861], ["O", 0.947, 0.2091, 0.7587], ["O", 0.5027, 0.0025, 0.5879], ["O", 0.1575, 0.3378, 0.8805], ["O", 0.2756, 0.4109, 0.6873], ["O", 0.1779, 0.3488, 0.9662], ["O", 0.3389, 0.6826, 0.9673], ["O", 0.8698, 0.6158, 0.7291], ["O", 0.6943, 0.3501, 0.9659], ["Nd", 0.9584, 0.9011, 0.6994], ["Nb", 0.7766, 0.2714, 0.6677], ["O", 0.7824, 0.666, 0.6807], ["O", 0.9653, 0.3082, 0.657], ["O", 0.2441, 0.2046, 0.6413], ["O", 0.822, 0.002, 0.9246], ["O", 0.6388, 0.679, 0.9219], ["Nb", 0.8183, 0.0057, 0.612], ["O", 0.045, 0.4743, 0.7477], ["O", 0.0061, 0.8683, 0.8641], ["Nb", 0.9781, 0.0034, 0.8455], ["O", 0.3092, 0.5757, 0.7492], ["O", 0.3295, 0.1555, 0.5891], ["O", 0.8381, 0.3678, 0.7072], ["O", 0.0092, 0.0063, 0.5873], ["O", 0.1571, 0.8499, 0.5893], ["Nb", 0.159, 0.0051, 0.9412], ["O", 0.0135, 0.5255, 0.5895], ["O", 0.696, 0.1933, 0.9227], ["O", 0.18, 0.9255, 0.6833], ["O", 0.9029, 0.0766, 0.8728], ["O", 0.9635, 0.8353, 0.9202], ["O", 0.4682, 0.6961, 0.707], ["Nb", 0.8308, 0.2905, 0.7419], ["O", 0.1415, 0.1466, 0.9196], ["Nb", 0.6729, 0.0322, 0.9401], ["O", 0.9937, 0.9446, 0.7426], ["O", 0.8702, 0.9432, 0.8155], ["O", 0.8529, 0.662, 0.5898], ["O", 0.0222, 0.6207, 0.8666], ["O", 0.2707, 0.4757, 0.6385], ["Nb", 0.9186, 0.6888, 0.8874], ["O", 0.8174, 0.6824, 0.9673], ["O", 0.8255, 0.155, 0.5886], ["O", 0.9752, 0.3222, 0.9212], ["O", 0.6269, 0.3034, 0.5882], ["Nb", 0.3198, 0.8111, 0.9386], ["O", 0.0233, 0.85, 0.633], ["O", 0.7251, 0.8933, 0.7194], ["O", 0.9984, 0.579, 0.8016], ["O", 0.1748, 0.8388, 0.9663], ["O", 0.4501, 0.8972, 0.6788], ["Nb", 0.9893, 0.6501, 0.6166], ["O", 0.9887, 0.4933, 0.9668], ["Nb", 0.0125, 0.1959, 0.9024], ["O", 0.694, 0.8429, 0.5882], ["O", 0.4131, 0.8704, 0.7357], ["Nb", 0.501, 0.1381, 0.6116], ["Nb", 0.2542, 0.8199, 0.6704], ["O", 0.4916, 0.5071, 0.9667], ["Nb", 0.2335, 0.7011, 0.7366], ["O", 0.7008, 0.9624, 0.6385], ["Nb", 0.9174, 0.6074, 0.7683], ["Nb", 0.8455, 0.3862, 0.9398], ["Nb", 0.5814, 0.9314, 0.7104], ["Nb", 0.7887, 0.7994, 0.9408], ["O", 0.2566, 0.3263, 0.7408], ["O", 0.9759, 0.3327, 0.8367], ["O", 0.2654, 0.9435, 0.9207], ["Nd", 0.8317, 0.9256, 0.7669], ["O", 0.3334, 0.6637, 0.5881], ["O", 0.1223, 0.7507, 0.7574], ["O", 0.2266, 0.8324, 0.8274], ["O", 0.8693, 0.5301, 0.9172], ["O", 0.8792, 0.5134, 0.6396], ["Nb", 0.1208, 0.6503, 0.8328], ["Nb", 0.7291, 0.5134, 0.7016], ["O", 0.3304, 0.0229, 0.632], ["O", 0.6461, 0.1882, 0.6368], ["Nb", 0.3884, 0.5047, 0.7164], ["O", 0.171, 0.7118, 0.6392], ["O", 0.815, 0.1684, 0.9676], ["Nb", 0.145, 0.371, 0.7623], ["O", 0.3013, 0.1379, 0.9658], ["O", 0.8264, 0.6961, 0.7801], ["O", 0.9964, 0.0864, 0.6329], ["O", 0.0491, 0.1456, 0.6888], ["Nb", 0.1484, 0.0262, 0.6181], ["O", 0.2353, 0.6524, 0.919], ["Nb", 0.1257, 0.2646, 0.6609], ["O", 0.1888, 0.3728, 0.7981], ["O", 0.6772, 0.8558, 0.9674], ["O", 0.25, 0.5729, 0.8385], ["Nb", 0.3167, 0.4951, 0.604]]}, "structure_after_r2scan": {"lattice_angstrom": [[9.228, 5.328, 0.0], [-9.228, 5.328, 0.0], [0.0, 0.0, 49.36]], "sites_fractional": [["Si", 0.0018, 0.5017, 0.556], ["Si", 0.1652, 0.8359, 0.5565], ["Si", 0.0009, 0.9969, 0.5537], ["Si", 0.1637, 0.3293, 0.5534], ["Si", 0.3332, 0.6689, 0.5544], ["Si", 0.333, 0.1637, 0.5556], ["Si", 0.501, 0.4986, 0.5552], ["Si", 0.6719, 0.8323, 0.5553], ["Si", 0.5013, 0.9985, 0.5543], ["Si", 0.6622, 0.3287, 0.5554], ["Si", 0.8369, 0.6638, 0.5573], ["Si", 0.8333, 0.1653, 0.555], ["C", 0.1671, 0.6692, 0.5429], ["C", 0.3342, 0.9989, 0.5426], ["C", 0.168, 0.1649, 0.5422], ["C", 0.3331, 0.4997, 0.5425], ["C", 0.503, 0.8326, 0.543], ["C", 0.4979, 0.3318, 0.5427], ["C", 0.669, 0.6641, 0.5436], ["C", 0.8351, 0.0, 0.542], ["C", 0.6672, 0.1654, 0.5423], ["C", 0.8318, 0.4959, 0.5435], ["C", 0.9987, 0.8303, 0.5422], ["C", 0.9991, 0.3334, 0.5428], ["Si", 0.1665, 0.6675, 0.5045], ["Si", 0.3331, 0.9996, 0.5044], ["Si", 0.1673, 0.1662, 0.504], ["Si", 0.3334, 0.5, 0.5041], ["Si", 0.5005, 0.8333, 0.5043], ["Si", 0.4994, 0.333, 0.5043], ["Si", 0.6676, 0.6661, 0.5047], ["Si", 0.8335, 0.9998, 0.504], ["Si", 0.6669, 0.1667, 0.5042], ["Si", 0.8329, 0.4993, 0.5048], ["Si", 0.9994, 0.8321, 0.5043], ["Si", 0.9993, 0.3335, 0.5043], ["C", 0.1667, 0.5, 0.4915], ["C", 0.3333, 0.8333, 0.4915], ["C", 0.1667, 1.0, 0.4915], ["C", 0.3333, 0.3333, 0.4915], ["C", 0.5, 0.6667, 0.4915], ["C", 0.5, 0.1667, 0.4915], ["C", 0.6667, 0.5, 0.4915], ["C", 0.8333, 0.8333, 0.4915], ["C", 0.6667, 1.0, 0.4915], ["C", 0.8333, 0.3333, 0.4915], ["C", 0.0, 0.6667, 0.4915], ["C", 0.0, 0.1667, 0.4915], ["Si", 0.1667, 0.5, 0.4532], ["Si", 0.3333, 0.8333, 0.4532], ["Si", 0.1667, 1.0, 0.4532], ["Si", 0.3333, 0.3333, 0.4532], ["Si", 0.5, 0.6667, 0.4532], ["Si", 0.5, 0.1667, 0.4532], ["Si", 0.6667, 0.5, 0.4532], ["Si", 0.8333, 0.8333, 0.4532], ["Si", 0.6667, 1.0, 0.4532], ["Si", 0.8333, 0.3333, 0.4532], ["Si", 0.0, 0.6667, 0.4532], ["Si", 0.0, 0.1667, 0.4532], ["C", 0.1667, 0.6667, 0.4404], ["C", 0.3333, 0.0, 0.4404], ["C", 0.1667, 0.1667, 0.4404], ["C", 0.3333, 0.5, 0.4404], ["C", 0.5, 0.8333, 0.4404], ["C", 0.5, 0.3333, 0.4404], ["C", 0.6667, 0.6667, 0.4404], ["C", 0.8333, 0.0, 0.4404], ["C", 0.6667, 0.1667, 0.4404], ["C", 0.8333, 0.5, 0.4404], ["C", 0.0, 0.8333, 0.4404], ["C", 0.0, 0.3333, 0.4404], ["Si", 0.1667, 0.6667, 0.4021], ["Si", 0.3333, 0.0, 0.4021], ["Si", 0.1667, 0.1667, 0.4021], ["Si", 0.3333, 0.5, 0.4021], ["Si", 0.5, 0.8333, 0.4021], ["Si", 0.5, 0.3333, 0.4021], ["Si", 0.6667, 0.6667, 0.4021], ["Si", 0.8333, 0.0, 0.4021], ["Si", 0.6667, 0.1667, 0.4021], ["Si", 0.8333, 0.5, 0.4021], ["Si", 0.0, 0.8333, 0.4021], ["Si", 0.0, 0.3333, 0.4021], ["C", 1.0, 0.5, 0.3895], ["C", 0.1667, 0.8333, 0.3895], ["C", 0.0, 0.0, 0.3895], ["C", 0.1667, 0.3333, 0.3895], ["C", 0.3333, 0.6667, 0.3895], ["C", 0.3333, 0.1667, 0.3895], ["C", 0.5, 0.5, 0.3895], ["C", 0.6667, 0.8333, 0.3895], ["C", 0.5, 1.0, 0.3895], ["C", 0.6667, 0.3333, 0.3895], ["C", 0.8333, 0.6667, 0.3895], ["C", 0.8333, 0.1667, 0.3895], ["Si", 1.0, 0.5, 0.3511], ["Si", 0.1667, 0.8333, 0.3511], ["Si", 0.0, 0.0, 0.3511], ["Si", 0.1667, 0.3333, 0.3511], ["Si", 0.3333, 0.6667, 0.3511], ["Si", 0.3333, 0.1667, 0.3511], ["Si", 0.5, 0.5, 0.3511], ["Si", 0.6667, 0.8333, 0.3511], ["Si", 0.5, 1.0, 0.3511], ["Si", 0.6667, 0.3333, 0.3511], ["Si", 0.8333, 0.6667, 0.3511], ["Si", 0.8333, 0.1667, 0.3511], ["C", 0.1667, 0.6667, 0.3384], ["C", 0.3333, 0.0, 0.3384], ["C", 0.1667, 0.1667, 0.3384], ["C", 0.3333, 0.5, 0.3384], ["C", 0.5, 0.8333, 0.3384], ["C", 0.5, 0.3333, 0.3384], ["C", 0.6667, 0.6667, 0.3384], ["C", 0.8333, 0.0, 0.3384], ["C", 0.6667, 0.1667, 0.3384], ["C", 0.8333, 0.5, 0.3384], ["C", 0.0, 0.8333, 0.3384], ["C", 0.0, 0.3333, 0.3384], ["H", 0.1667, 0.6667, 0.3167], ["H", 0.3333, 0.0, 0.3167], ["H", 0.1667, 0.1667, 0.3167], ["H", 0.3333, 0.5, 0.3167], ["H", 0.5, 0.8333, 0.3167], ["H", 0.5, 0.3333, 0.3167], ["H", 0.6667, 0.6667, 0.3167], ["H", 0.8333, 0.0, 0.3167], ["H", 0.6667, 0.1667, 0.3167], ["H", 0.8333, 0.5, 0.3167], ["H", 0.0, 0.8333, 0.3167], ["H", 0.0, 0.3333, 0.3167], ["Si", 0.9983, 0.4994, 0.0001], ["Si", 0.1654, 0.8325, 0.0], ["Si", 0.9994, 0.9988, 0.0003], ["Si", 0.1673, 0.3366, 0.9988], ["Si", 0.3343, 0.6688, 0.0008], ["Si", 0.3287, 0.1643, 0.9993], ["Si", 0.4975, 0.5017, 0.9992], ["Si", 0.6664, 0.8363, 0.0009], ["Si", 0.5, 0.0009, 0.0004], ["Si", 0.6686, 0.3361, 0.9991], ["Si", 0.8295, 0.6687, 0.0003], ["Si", 0.8315, 0.1685, 0.0006], ["C", 0.1654, 0.6666, 0.0123], ["C", 0.3323, 0.0001, 0.0123], ["C", 0.1652, 0.1676, 0.0121], ["C", 0.3323, 0.5016, 0.013], ["C", 0.5002, 0.8353, 0.0132], ["C", 0.4984, 0.3324, 0.0108], ["C", 0.6641, 0.6681, 0.013], ["C", 0.8345, 0.0023, 0.0127], ["C", 0.665, 0.1685, 0.0129], ["C", 0.8327, 0.5027, 0.0124], ["C", 0.9995, 0.8328, 0.0128], ["C", 0.9994, 0.3338, 0.0124], ["Si", 0.1661, 0.6664, 0.0509], ["Si", 0.3332, 0.0002, 0.0508], ["Si", 0.1664, 0.167, 0.0506], ["Si", 0.3331, 0.5003, 0.0508], ["Si", 0.5001, 0.8334, 0.0512], ["Si", 0.4995, 0.3327, 0.0502], ["Si", 0.6658, 0.6668, 0.051], ["Si", 0.8339, 0.0005, 0.051], ["Si", 0.6661, 0.1671, 0.051], ["Si", 0.8331, 0.5004, 0.0508], ["Si", 1.0, 0.833, 0.051], ["Si", 0.0001, 0.3333, 0.0508], ["C", 0.1667, 0.5, 0.0637], ["C", 0.3333, 0.8333, 0.0637], ["C", 0.1667, 1.0, 0.0637], ["C", 0.3333, 0.3333, 0.0637], ["C", 0.5, 0.6667, 0.0637], ["C", 0.5, 0.1667, 0.0637], ["C", 0.6667, 0.5, 0.0637], ["C", 0.8333, 0.8333, 0.0637], ["C", 0.6667, 1.0, 0.0637], ["C", 0.8333, 0.3333, 0.0637], ["C", 0.0, 0.6667, 0.0637], ["C", 0.0, 0.1667, 0.0637], ["Si", 0.1667, 0.5, 0.102], ["Si", 0.3333, 0.8333, 0.102], ["Si", 0.1667, 1.0, 0.102], ["Si", 0.3333, 0.3333, 0.102], ["Si", 0.5, 0.6667, 0.102], ["Si", 0.5, 0.1667, 0.102], ["Si", 0.6667, 0.5, 0.102], ["Si", 0.8333, 0.8333, 0.102], ["Si", 0.6667, 1.0, 0.102], ["Si", 0.8333, 0.3333, 0.102], ["Si", 0.0, 0.6667, 0.102], ["Si", 0.0, 0.1667, 0.102], ["C", 0.1667, 0.6667, 0.1148], ["C", 0.3333, 0.0, 0.1148], ["C", 0.1667, 0.1667, 0.1148], ["C", 0.3333, 0.5, 0.1148], ["C", 0.5, 0.8333, 0.1148], ["C", 0.5, 0.3333, 0.1148], ["C", 0.6667, 0.6667, 0.1148], ["C", 0.8333, 0.0, 0.1148], ["C", 0.6667, 0.1667, 0.1148], ["C", 0.8333, 0.5, 0.1148], ["C", 0.0, 0.8333, 0.1148], ["C", 0.0, 0.3333, 0.1148], ["Si", 0.1667, 0.6667, 0.153], ["Si", 0.3333, 0.0, 0.153], ["Si", 0.1667, 0.1667, 0.153], ["Si", 0.3333, 0.5, 0.153], ["Si", 0.5, 0.8333, 0.153], ["Si", 0.5, 0.3333, 0.153], ["Si", 0.6667, 0.6667, 0.153], ["Si", 0.8333, 0.0, 0.153], ["Si", 0.6667, 0.1667, 0.153], ["Si", 0.8333, 0.5, 0.153], ["Si", 0.0, 0.8333, 0.153], ["Si", 0.0, 0.3333, 0.153], ["C", 1.0, 0.5, 0.1657], ["C", 0.1667, 0.8333, 0.1657], ["C", 0.0, 0.0, 0.1657], ["C", 0.1667, 0.3333, 0.1657], ["C", 0.3333, 0.6667, 0.1657], ["C", 0.3333, 0.1667, 0.1657], ["C", 0.5, 0.5, 0.1657], ["C", 0.6667, 0.8333, 0.1657], ["C", 0.5, 1.0, 0.1657], ["C", 0.6667, 0.3333, 0.1657], ["C", 0.8333, 0.6667, 0.1657], ["C", 0.8333, 0.1667, 0.1657], ["Si", 1.0, 0.5, 0.204], ["Si", 0.1667, 0.8333, 0.204], ["Si", 0.0, 0.0, 0.204], ["Si", 0.1667, 0.3333, 0.204], ["Si", 0.3333, 0.6667, 0.204], ["Si", 0.3333, 0.1667, 0.204], ["Si", 0.5, 0.5, 0.204], ["Si", 0.6667, 0.8333, 0.204], ["Si", 0.5, 1.0, 0.204], ["Si", 0.6667, 0.3333, 0.204], ["Si", 0.8333, 0.6667, 0.204], ["Si", 0.8333, 0.1667, 0.204], ["C", 0.1667, 0.6667, 0.2168], ["C", 0.3333, 0.0, 0.2168], ["C", 0.1667, 0.1667, 0.2168], ["C", 0.3333, 0.5, 0.2168], ["C", 0.5, 0.8333, 0.2168], ["C", 0.5, 0.3333, 0.2168], ["C", 0.6667, 0.6667, 0.2168], ["C", 0.8333, 0.0, 0.2168], ["C", 0.6667, 0.1667, 0.2168], ["C", 0.8333, 0.5, 0.2168], ["C", 0.0, 0.8333, 0.2168], ["C", 0.0, 0.3333, 0.2168], ["H", 0.1667, 0.6667, 0.2385], ["H", 0.3333, 0.0, 0.2385], ["H", 0.1667, 0.1667, 0.2385], ["H", 0.3333, 0.5, 0.2385], ["H", 0.5, 0.8333, 0.2385], ["H", 0.5, 0.3333, 0.2385], ["H", 0.6667, 0.6667, 0.2385], ["H", 0.8333, 0.0, 0.2385], ["H", 0.6667, 0.1667, 0.2385], ["H", 0.8333, 0.5, 0.2385], ["H", 0.0, 0.8333, 0.2385], ["H", 0.0, 0.3333, 0.2385], ["O", 0.9993, 0.9802, 0.9667], ["O", 0.7428, 0.6132, 0.8756], ["Nb", 0.1432, 0.3548, 0.8366], ["O", 0.5492, 0.4858, 0.7175], ["O", 0.6933, 0.3748, 0.68], ["O", 0.5032, 0.8774, 0.9226], ["O", 0.5015, 0.9922, 0.967], ["O", 0.141, 0.1635, 0.8359], ["Nd", 0.3379, 0.5041, 0.9374], ["O", 0.19, 0.6878, 0.6979], ["O", 0.4866, 0.4931, 0.5889], ["O", 0.7787, 0.4078, 0.7564], ["O", 0.6835, 0.1054, 0.7354], ["O", 0.1657, 0.3311, 0.5871], ["O", 0.7039, 0.0955, 0.6836], ["O", 0.9558, 0.216, 0.7593], ["O", 0.5061, 0.0037, 0.5882], ["O", 0.1448, 0.3295, 0.8784], ["O", 0.2676, 0.4023, 0.6859], ["O", 0.1759, 0.3477, 0.9662], ["O", 0.3373, 0.6812, 0.9674], ["O", 0.8814, 0.6396, 0.7221], ["O", 0.693, 0.3485, 0.9659], ["Nd", 0.964, 0.8994, 0.7003], ["Nb", 0.7887, 0.2708, 0.6665], ["O", 0.7642, 0.687, 0.6769], ["O", 0.9646, 0.2897, 0.6524], ["O", 0.2388, 0.1849, 0.64], ["O", 0.8191, 0.9989, 0.9244], ["O", 0.6332, 0.6761, 0.9227], ["Nb", 0.8148, 0.0036, 0.6114], ["O", 0.0561, 0.4848, 0.7485], ["O", 0.9987, 0.8615, 0.8636], ["Nb", 0.9707, 0.9953, 0.8444], ["O", 0.3159, 0.5792, 0.7459], ["O", 0.3296, 0.15, 0.5894], ["O", 0.8868, 0.343, 0.7043], ["O", 0.0076, 0.0016, 0.5869], ["O", 0.1552, 0.8466, 0.5893], ["Nb", 0.1568, 0.0047, 0.9413], ["O", 0.0126, 0.517, 0.589], ["O", 0.6921, 0.1896, 0.9228], ["O", 0.1786, 0.9237, 0.6834], ["O", 0.8962, 0.068, 0.8719], ["O", 0.9614, 0.8314, 0.9202], ["O", 0.4728, 0.6978, 0.7029], ["Nb", 0.8425, 0.2898, 0.7396], ["O", 0.1383, 0.1419, 0.9187], ["Nb", 0.6712, 0.0298, 0.9403], ["O", 0.0062, 0.9598, 0.7423], ["O", 0.8663, 0.9359, 0.8137], ["O", 0.8536, 0.6565, 0.59], ["O", 0.0036, 0.608, 0.8643], ["O", 0.2784, 0.4634, 0.6378], ["Nb", 0.9137, 0.6835, 0.8875], ["O", 0.8151, 0.6806, 0.9674], ["O", 0.8302, 0.1567, 0.5883], ["O", 0.9719, 0.3159, 0.9209], ["O", 0.6282, 0.2999, 0.5881], ["Nb", 0.3183, 0.8129, 0.9388], ["O", 0.0238, 0.8353, 0.6337], ["O", 0.7279, 0.8905, 0.719], ["O", 0.9884, 0.5886, 0.7989], ["O", 0.1723, 0.838, 0.9662], ["O", 0.4457, 0.8984, 0.6772], ["Nb", 0.9872, 0.6344, 0.6164], ["O", 0.9879, 0.491, 0.9667], ["Nb", 0.0068, 0.1895, 0.9014], ["O", 0.6918, 0.8401, 0.5881], ["O", 0.4218, 0.8708, 0.7336], ["Nb", 0.4999, 0.1392, 0.6111], ["Nb", 0.2653, 0.8477, 0.6637], ["O", 0.4908, 0.5058, 0.9669], ["Nb", 0.234, 0.7045, 0.7331], ["O", 0.6921, 0.9704, 0.6365], ["Nb", 0.9202, 0.6142, 0.7643], ["Nb", 0.844, 0.3814, 0.9402], ["Nb", 0.5832, 0.9268, 0.7084], ["Nb", 0.7861, 0.7963, 0.941], ["O", 0.259, 0.328, 0.7393], ["O", 0.966, 0.3071, 0.8317], ["O", 0.2648, 0.9442, 0.9205], ["Nd", 0.8372, 0.9365, 0.7655], ["O", 0.333, 0.6629, 0.5881], ["O", 0.1181, 0.7574, 0.7527], ["O", 0.2178, 0.8267, 0.8281], ["O", 0.867, 0.5238, 0.917], ["O", 0.8761, 0.4933, 0.6389], ["Nb", 0.1069, 0.6441, 0.8312], ["Nb", 0.7254, 0.5409, 0.6988], ["O", 0.3265, 0.0024, 0.6326], ["O", 0.6335, 0.1938, 0.6381], ["Nb", 0.385, 0.5072, 0.7138], ["O", 0.1649, 0.6955, 0.6384], ["O", 0.8141, 0.1681, 0.9675], ["Nb", 0.1565, 0.3786, 0.7615], ["O", 0.2995, 0.1368, 0.9656], ["O", 0.8212, 0.6996, 0.7735], ["O", 0.9874, 0.0628, 0.6332], ["O", 0.0492, 0.1358, 0.6873], ["Nb", 0.1381, 0.0084, 0.6171], ["O", 0.2295, 0.652, 0.9197], ["Nb", 0.1257, 0.2527, 0.6593], ["O", 0.2055, 0.3774, 0.7971], ["O", 0.6768, 0.8553, 0.9674], ["O", 0.2306, 0.5626, 0.837], ["Nb", 0.3207, 0.4943, 0.6033]]}, "definitions": "The barrier for holes is the channel's valence edge less the insulator's, and that for electrons is the insulator's conduction edge less the channel's. By our own rule, the glass's valence edge passes over one filled level for every 20 anions, which in oxides usually puts it 0.2 to 0.7 eV under the highest, and with nitrogen can put it further. Its conduction edge passes over up to as many empty levels that are spread over fewer than ten atoms.", "run_times": ["r²SCAN and HSE06 on the channel's crystal in our DFT code (8 atoms): 8 s on 16 vCPUs (Intel Xeon).", "melt, quench and vibrations of the glass with PET-MAD, 6 runs (102 atoms): 1,834 to 2,018 s each on 4 vCPUs (AMD EPYC).", "r²SCAN relaxation of the glass in our DFT code, 6 runs (102 atoms): 202 to 1,557 s each on 16 vCPUs (AMD EPYC, Intel Xeon).", "levels of the glass in our DFT code, once with HSE06 and twice with dielectric-dependent PBE0, 6 runs (102 atoms): 469 to 1,595 s each on 16 vCPUs (AMD EPYC, Intel Xeon).", "melt and quench of the insulator on the channel with PET-MAD, 10 runs (275 atoms): 1,355 to 1,868 s each on 16 vCPUs (AMD EPYC).", "r²SCAN relaxation of the stack in our DFT code, 10 runs (371 atoms): 282 to 1,020 s each on 16 vCPUs (AMD EPYC, Intel Xeon)."]}